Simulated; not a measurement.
{"formula": "La2YCo2B2N3", "space_group": "I4/mmm", "property": "electric field gradients and quadrupole couplings", "method": {"name": "r²SCAN", "program": "dft", "known_error": "In our tests on 74 crystals, 83 quadrupole couplings of various elements lay typically 10% from the measured ones, and within 25% four times in five, though small ones can be far off."}, "notes": ["The gradients are for atoms at rest. Vzz is the tensor's principal value of largest size. A coupling is the size of eQVzz/h, for the isotope's tabulated quadrupole moment Q (Stone, IAEA, INDC(NDS)-0833, 2021). A site's number counts its element's sites in the structure's order.", "The remaining notes are on the crystal's structure and ground state.", "r²SCAN puts the magnetic metals Cr, Fe and Co too low in energy beside many of their compounds, so this crystal's energy above the hull may be too high."], "structure": {"cell": {"a": 3.671, "c": 19.58}, "sites": [["La", "4e", 0, 0, 0.3708], ["Y", "2a", 0, 0, 0], ["Co", "4d", 0, 0.5, 0.25], ["B", "4e", 0, 0, 0.1983], ["N", "2b", 0, 0, 0.5], ["N", "4e", 0, 0, 0.1216]], "relaxed_in": "r²SCAN", "starting_structure": "a calculated one from the Open Quantum Materials Database"}, "values": {"sites": {"La": {"Vzz_1e21_V_per_m2": -1.14, "asymmetry": 0.0, "isotope": "139La", "quadrupole_coupling_size_MHz": 5.69, "highest_NQR_line_MHz": 1.22}, "Y": {"Vzz_1e21_V_per_m2": -5.8, "asymmetry": 0.0}, "Co": {"Vzz_1e21_V_per_m2": 5.21, "asymmetry": 0.0, "isotope": "59Co", "quadrupole_coupling_size_MHz": 52.9, "highest_NQR_line_MHz": 11.3}, "B": {"Vzz_1e21_V_per_m2": -0.95, "asymmetry": 0.0, "Vzz_axis": "along c (towards a neighbouring N)", "isotope": "11B", "quadrupole_coupling_size_MHz": 0.934, "highest_NQR_line_MHz": 0.467}, "N1": {"Vzz_1e21_V_per_m2": -2.21, "asymmetry": 0.0, "isotope": "14N", "quadrupole_coupling_size_MHz": 1.09, "highest_NQR_line_MHz": 0.818}, "N2": {"Vzz_1e21_V_per_m2": 0.89, "asymmetry": 0.0, "isotope": "14N", "quadrupole_coupling_size_MHz": 0.439, "highest_NQR_line_MHz": 0.33}}}, "ground_state": {"method": "r²SCAN", "program": "dft", "energy_above_hull_meV_per_atom": 52, "magnetic_order": "none"}, "notes_on_the_results": {"notes": ["By Löwdin's projections, B's p orbital along the axis of Vzz holds 0.86 electrons, and the two across it 0.85 each on average. These counts move charge from anions to cations, so they compare only between sites with like neighbours, and to about 0.03 electron. In our tests an imbalance of under 0.2 electron followed the gradient poorly.", "At La, Y, Co, N1 and N2, a coarser mesh of k-points may change the gradient by up to a quarter, or by 0.04 × 10²¹ V/m² where it is small."]}, "run_times": {"this_property": ["r²SCAN single point with electric field gradients, 2 runs (10 atoms): 12 s (1,600 k-points) and 13 s (3,125 k-points) on 16 vCPUs (AMD EPYC).", "r²SCAN single point (10 atoms, 675 k-points): 22 s on 4 vCPUs (AMD EPYC).", "Together these used 8.1 vCPU-minutes."]}}